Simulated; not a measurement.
{"formula": "FrCl8", "space_group": "C2/m", "property": "relaxed structure and formation energy", "method": {"name": "r²SCAN+rVV10", "program": "dft", "known_error": "On compounds with a large volume per atom in our tests, it missed measured formation enthalpies by 0.06 eV per atom and volumes by 1.7% on average."}, "notes": ["The values with spin–orbit coupling rest on a further run, with no atom moved. All the others leave it out.", "The hull is built from a list of measured and predicted phases of these elements, in the same method. Most of those were relaxed by a learned potential and then loosely by DFT, which in a few left the potential's cell as it was.", "The states at the Fermi level are averaged over about 0.1 eV.", "A label such as Cl1 counts that element's sites, in the structure's order.", "The formation energy is relative to bcc Fr (a calculated form, as the solid has never been made) and Cl₂ molecules.", "Nearly all the compounds of Fr from which the hull is built are copies of like elements' compounds, so a missing competing phase is likelier than usual.", "DFT overbinds the Cl₃⁻ ion. In our test of the free ion, Cl⁻ and Cl₂ bind by 1.07 eV in CCSD(T), but by 1.50 in r²SCAN and 1.29 in HSE06. So a crystal that holds it can seem more stable than it is, by about that difference for each ion. In our tests on three salts of Br₃⁻ and I₃⁻, which are measured from the solid halogens, r²SCAN and HSE06 differed by under 0.1 eV, against 0.6 to 0.7 for those of F₃⁻.", "Francium has no stable isotope, so this crystal is radioactive."], "caution": "Some of these results are doubtful; see the notes after them.", "values": {"formation_energy_eV_per_atom": -0.628, "energy_above_hull_meV_per_atom": 74, "band_gap_eV": 0.0, "states_at_fermi_level_per_eV_per_atom": 0.11, "unenhanced_sommerfeld_coefficient_mJ_per_K2_per_mol_of_atoms": 0.26, "density_g_per_cm3": 3.2, "volume_Å3_per_atom": 29.23, "magnetic_order": "none", "formation_energy_with_spin_orbit_eV_per_atom": -0.628, "band_gap_with_spin_orbit_eV": 0.0, "states_at_fermi_level_with_spin_orbit_per_eV_per_atom": 0.11, "dimensions_of_bonding": 3, "is_polar": false, "nearest_neighbours_Å": {"Cl–Cl": 2.04, "Fr–Cl": 3.42}, "neighbours": {"Fr": "10 Cl at 3.42 to 3.79 Å [2 more Cl at 4.37 Å]", "Cl1": "2 Cl at 2.24 and 2.49 Å (165° apart) and 1 Fr at 3.79 Å", "Cl2": "1 Cl at 2.04 Å and 1 Fr at 3.48 Å", "Cl3": "1 Cl at 2.04 Å and 1 Fr at 3.42 Å", "Cl4": "3 Cl (1 at 2.49, 1 at 2.75 and 1 at 2.81 Å) and 2 Fr at 3.67 Å"}, "lowest_mixture_of_other_formulas": [{"formula": "FrCl5", "space_group": "C2/m", "share_of_atoms": 0.667, "formation_energy_eV_per_atom": -0.95, "structure_is_by_analogy": true}, {"formula": "Cl2", "space_group": "Cmce", "share_of_atoms": 0.333, "formation_energy_eV_per_atom": -0.207, "structure_is_from": "the Materials Project"}], "energy_above_that_mixture_meV_per_atom": 74}, "structure": {"cell": {"a": 11.847, "b": 6.802, "c": 7.871, "beta": 123.95}, "sites": [["Fr", "2a", 0, 0, 0], ["Cl", "4i", 0.1099, 0, 0.6302], ["Cl", "4i", 0.3315, 0, 0.4342], ["Cl", "4i", 0.3385, 0, 0.1814], ["Cl", "4i", 0.3635, 0, 0.8473]], "relaxed_in": "r²SCAN+rVV10", "before_relaxation": {"source": "a guess, made by putting other elements into another crystal's structure, with its cell estimated from like compounds, by learned potentials and a fit to DFT's volumes", "space_group": "Cm", "cell": {"a": 11.588, "b": 6.836, "c": 8.336, "beta": 122.33}, "sites": [["Fr", "2a", 0, 0, 0], ["Cl", "2a", 0.1056, 0, 0.6493], ["Cl", "2a", 0.3143, 0, 0.429], ["Cl", "2a", 0.3351, 0, 0.1965], ["Cl", "2a", 0.3623, 0, 0.873], ["Cl", "2a", 0.6269, 0, 0.1473], ["Cl", "2a", 0.6708, 0, 0.843], ["Cl", "2a", 0.6922, 0, 0.6102], ["Cl", "2a", 0.8874, 0, 0.3877]]}}, "notes_on_the_results": {"notes": ["DFT reaches this structure both by itself and after a learned potential has taken the relaxation's first steps. No distortion of lower symmetry was looked for, except any that an order of spins or orbitals brings, so the crystal may be unstable against one.", "The crystal's relaxation began in space group Cm with 9 atoms in the primitive cell, and ended within 0.03 Å of the higher symmetry of space group C2/m.", "Another structure of this formula, one built by analogy with a form of CsCl₈, in space group C2/m too but with its atoms arranged differently, lies 12 meV per atom above the crystal.", "No moments survive from a start with parallel spins.", "In our runs, under 1% of the halogen-rich crystals that began from a measured structure were metals without moments. So the real crystal may distort, split its valences or take moments, and have a gap, though HSE06 seldom opened one in such a metal's own structure."]}, "run_times": {"relaxation_and_ground_state": ["The learned potential PET-MAD, first guess at the structure, which DFT may not use (9 atoms): 22 s on 4 vCPUs (AMD EPYC).", "r²SCAN+rVV10 single point, 3 runs (9 atoms): from 51 s (5×5×5 k-mesh, light settings) to 2.1 min (36 k-points, spin-polarised) on 4 vCPUs (Intel Xeon), summing to 5.0 min.", "r²SCAN+rVV10 single point (9 atoms, 5×5×5 k-mesh, spin-polarised, light settings): 19 s on 16 vCPUs (Intel Xeon).", "r²SCAN+rVV10 relaxation, 4 runs (9 atoms): from 36 s (60 k-points, 2 steps) to 5.0 min (144 k-points, 16 steps) on 16 vCPUs (Intel Xeon), summing to 13 min.", "r²SCAN+rVV10 single point with band energies (9 atoms, 180 k-points, bands at 258 k-points): 61 s on 16 vCPUs (Intel Xeon).", "r²SCAN+rVV10 single point with density of states (9 atoms, 75 k-points, 600-point k-mesh for the density of states): 32 s on 16 vCPUs (Intel Xeon).", "r²SCAN+rVV10+SOC single point with density of states (9 atoms, 75 k-points, 600-point k-mesh for the density of states): 2.5 min on 16 vCPUs (Intel Xeon).", "Together these used 4.9 vCPU-hours."]}}